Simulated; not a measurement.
{"formula": "LaNi4Au", "space_group": "F-43m", "property": "plasma frequency and Fermi velocity", "method": {"name": "r²SCAN", "program": "The DFT code and BoltzTraP2 26.3.1", "known_error": "In our tests on 28 metals, its plasma frequencies missed the measured ones by 13% in the median and were mostly too high, most of all in the magnets Fe and FeSn, at 1.7 and 2.6 times the measured."}, "notes": ["BoltzTraP2 interpolated the bands from 84 irreducible k-points. The sums over the Fermi surface are at 300 K, without spin–orbit coupling. The plasma frequency is Drude's, unscreened. All electrons are taken to have one mean free path λ, which isn't calculated. Correlations that make electrons heavier are left out.", "These are the figures of the magnetic order that is given, and can change much with that order."], "caution": "The crystal's structure or ground state is in some doubt; see the notes after the results.", "values": {"plasma_frequency_eV": 2.96, "rms_fermi_velocity_1e5_m_per_s": 2.47, "resistivity_times_mean_free_path_1e-16_ohm_m2": 17.4, "spin_polarisation_of_current_percent": -14}, "structure": {"cell": {"a": 7.088}, "sites": [["La", "4a", 0, 0, 0], ["Ni", "16e", 0.6236, 0.6236, 0.6236], ["Au", "4c", 0.25, 0.25, 0.25]], "relaxed_in": "r²SCAN", "starting_structure": "a calculated one from the Alexandria database"}, "ground_state": {"method": "r²SCAN", "program": "dft", "energy_above_hull_meV_per_atom": 114, "magnetic_order": "ferromagnetic"}, "notes_on_the_results": {"notes": ["The mean plasma frequency is 1.94 eV for the majority spin and 2.23 eV for the minority spin, which add in squares. In these sums the two spins have 0.11 and 0.70 states per eV and atom, with root-mean-square velocities of 4.43 and 2.00 × 10⁵ m/s. With one relaxation time, the current's spin polarisation is 14%, in favour of the minority spin.", "The remaining notes are on the crystal's structure and ground state.", "Another structure of this formula, one built by analogy with a form of LaNi₄Cu, in space group P-6m2, lies 37 meV per atom below the crystal.", "DFT often gives a metal weak moments that the real one lacks, so this one's may not be real."]}, "run_times": {"this_property": ["r²SCAN single point with band energies, 2 runs (6 atoms, 1,024 k-points, spin-polarised): 30 s (bands at 35 k-points) and 38 s (bands at 84 k-points) on 4 vCPUs (Intel Xeon).", "r²SCAN single point with band energies (6 atoms, 1,024 k-points, bands at 320 k-points, spin-polarised): 12 s on 16 vCPUs (AMD EPYC).", "BoltzTraP2, band interpolation and Boltzmann transport, 2 runs (6 atoms, 14 bands): 7 s (35 irreducible k-points) and 7 s (84 irreducible k-points) on 4 vCPUs (AMD EPYC).", "Together these used 8.7 vCPU-minutes."]}}